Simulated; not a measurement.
{"material": "AlN with Mg on 25% of the cation sites and Hf on 25% of the cation sites, stress-free", "series": ["AlN with 12 Mg on cation sites and 12 X on cation sites, in a cell of 48 formula units, stress-free: the element X changes", "AlN with n Mg on cation sites and n Hf on cation sites, in a cell of 48 formula units, stress-free: the number n changes", "AlN with 12 X on cation sites and 12 Hf on cation sites, in a cell of 48 formula units, stress-free: the element X changes", "AlN with 12 Mg on cation sites and 12 Hf on cation sites, in a cell of 48 formula units, stress-free: the dopants' arrangement changes"], "method": "Plane-wave PAW DFT in our DFT code, with static nuclei, in a neutral periodic cell of 48 formula units, Al24Mg12Hf12N48. Structures were searched with the learned potential PET-MAD, which also proposed the steps, and relaxed on r²SCAN+rVV10's forces at the k-point (¼, ¼, ¼). Values in r²SCAN, PBEsol and LDA are each relaxed again in that functional, on its own lattice, and HSE06's are single points on the r²SCAN+rVV10 structures. Energies, gaps and charges are taken on four k-points that include Γ, after a search for lower electronic states, which also tries spin in the main method, and in the others if the gap is narrow. A gap is between the last filled and the first empty level there, a defect's included. The smooth cutoff is centred at 570 eV, or 510 eV in HSE06. The cell's size and c/a are free, and it keeps its hexagonal or cubic shape. The cations are in one fixed quasi-random arrangement. Coordinations are Hoppe's effective ones, with their weighted bond lengths. The layered structure is the wurtzite's own cell, relaxed with each column's mean buckling held at zero, so it needn't be a minimum. Rock salt and zinc blende have a quasi-random arrangement of their own. Two cells' levels are lined up by the mean electrostatic potential at their N atoms. There is no vibrational, surface or interface energy.", "known_errors": ["The checks against measurements give mean differences, for r²SCAN+rVV10 unless another method is named. Our marks were set beforehand. A value's is in brackets, and changes between compositions or stresses have to be within 50% of their size, with 80% going the right way.", "The lattice constant a, against AlScN and GaScN films: 0.8% off on 13 values (mark 1%); the changes are 31% off; 9 of 9 go the right way. This met our marks.", "The ratio c/a, against AlScN, AlBN, GaScN and ZnMgO films: 0.9% off on 20 values (mark 1.5%); the changes are 33% off; 12 of 12 go the right way. This met our marks.", "The HSE06 gap, against AlScN, AlBN, AlYN and ZnMgO films: 12% off on 13 values (mark 10%); the changes are 39% off; 7 of 8 go the right way. This missed our marks.", "The dopant's share past which rock salt is lower than wurtzite, against where it first appears in films: 33% off on 4 values (mark 25%). This missed our marks. It's 49% against 35 to 40% in AlScN, 37% against 58% in ZnMgO, and 19% against 30% in AlCrN.", "Other dopants weren't checked, nor the effects of vacancies or strain.", "VASP's r²SCAN+rVV10 differs by 1% on 7 energies (of 339 meV per formula unit on average).", "In undoped crystals, on 33 energies (of 350 meV per formula unit on average), the differences from the RPA are 3% for r²SCAN+rVV10, 5% for r²SCAN, 9% for PBEsol, 6% for LDA and 4% for HSE06.", "A doped cell's stress-free phases are searched twice, the second time harder. So a lower form may remain.", "Another quasi-random arrangement of the dopants changed 36 energies between phases by 5% on average, and 27 meV per formula unit at most."], "energy_over_the_wurtzite_phase_meV_per_formula_unit": {"layered hexagonal (held flat)": {"r²SCAN+rVV10": 29.2, "r²SCAN": 39.1, "PBEsol": 5.4, "LDA": -2.5, "HSE06": 30.9, "methods_agree_on_the_sign": "no"}, "rock salt": {"r²SCAN+rVV10": 12.1, "r²SCAN": 58.0, "PBEsol": -43.3, "LDA": -62.8, "HSE06": 25.7, "methods_agree_on_the_sign": "no"}, "zinc blende": {"r²SCAN+rVV10": 93.5, "r²SCAN": 91.5, "PBEsol": 87.6, "LDA": 91.7, "HSE06": 99.6, "methods_agree_on_the_sign": "yes"}}, "lowest_of_these": {"r²SCAN+rVV10": "wurtzite", "r²SCAN": "wurtzite", "PBEsol": "rock salt", "LDA": "rock salt", "HSE06": "wurtzite"}, "changes": {"from": "AlN, stress-free", "the layered hexagonal (held flat) phase's energy over the wurtzite phase's, in meV per formula unit": {"r²SCAN+rVV10": -188.2, "r²SCAN": -188.3, "PBEsol": -179.3, "LDA": -183.7, "HSE06": -185.0, "methods_agree_on_the_sign": "yes"}, "the rock salt phase's energy over the wurtzite phase's, in meV per formula unit": {"r²SCAN+rVV10": -288.8, "r²SCAN": -284.2, "PBEsol": -252.0, "LDA": -256.8, "HSE06": -264.7, "methods_agree_on_the_sign": "yes"}, "the zinc blende phase's energy over the wurtzite phase's, in meV per formula unit": {"r²SCAN+rVV10": 45.6, "r²SCAN": 43.2, "PBEsol": 43.1, "LDA": 46.6, "HSE06": 47.3, "methods_agree_on_the_sign": "yes"}, "the wurtzite phase's gap, in eV": {"r²SCAN+rVV10": -2.55, "r²SCAN": -2.54, "PBEsol": -2.17, "LDA": -2.54, "HSE06": -2.55, "methods_agree_on_the_sign": "yes"}, "the wurtzite phase's last filled and first empty levels, in eV": {"HSE06": [1.12, -1.43]}}, "phases": {"wurtzite": {"search": "PET-MAD relaxed 51 starts, of which 51 kept this phase, and r²SCAN+rVV10 refined 2.", "r²SCAN+rVV10": {"a_A": 3.319, "c_A": 4.993, "c_over_a": 1.504, "mean_u": 0.3999, "least_and_most_buckling_of_a_column_A": [0.32, 0.64], "volume_per_cation_site_A3": 23.81, "by_element": {"Al": {"coordination": 3.9, "bond_A": 1.905, "bader_charge_e": 2.49}, "Mg": {"coordination": 3.9, "bond_A": 2.076, "bader_charge_e": 1.7}, "Hf": {"coordination": 4.0, "bond_A": 2.052, "bader_charge_e": 2.33}, "N": {"coordination": 3.8, "bond_A": 1.97, "bader_charge_e": -2.25}}}, "r²SCAN": {"a_A": 3.32, "c_A": 5.021}, "PBEsol": {"a_A": 3.331, "c_A": 4.967}, "LDA": {"a_A": 3.31, "c_A": 4.895}, "gap_eV": {"r²SCAN+rVV10": 2.34, "r²SCAN": 2.36, "PBEsol": 1.94, "LDA": 1.88, "HSE06": 3.08}}, "layered hexagonal (held flat)": {"r²SCAN+rVV10": {"a_A": 3.481, "c_A": 4.326, "c_over_a": 1.243, "mean_u": 0.5, "least_and_most_buckling_of_a_column_A": [0.0, 0.0], "volume_per_cation_site_A3": 22.7, "by_element": {"Al": {"coordination": 4.4, "bond_A": 1.973, "bader_charge_e": 2.51}, "Mg": {"coordination": 4.7, "bond_A": 2.122, "bader_charge_e": 1.71}, "Hf": {"coordination": 4.7, "bond_A": 2.09, "bader_charge_e": 2.34}, "N": {"coordination": 4.5, "bond_A": 2.033, "bader_charge_e": -2.27}}}, "r²SCAN": {"a_A": 3.487, "c_A": 4.333}, "PBEsol": {"a_A": 3.49, "c_A": 4.318}, "LDA": {"a_A": 3.462, "c_A": 4.279}, "gap_eV": {"r²SCAN+rVV10": 1.56, "r²SCAN": 1.6, "PBEsol": 1.23, "LDA": 1.16, "HSE06": 2.27}, "last_filled_and_first_empty_levels'_shifts_from_the_wurtzite_phase_eV": {"HSE06": [0.3, -0.51]}}, "rock salt": {"search": "PET-MAD relaxed 51 starts, of which 51 kept this phase, and r²SCAN+rVV10 refined 2.", "r²SCAN+rVV10": {"a_A": 4.272, "volume_per_cation_site_A3": 19.49, "by_element": {"Al": {"coordination": 5.7, "bond_A": 2.075, "bader_charge_e": 2.52}, "Hf": {"coordination": 5.8, "bond_A": 2.155, "bader_charge_e": 2.39}, "Mg": {"coordination": 5.8, "bond_A": 2.182, "bader_charge_e": 1.71}, "N": {"coordination": 5.7, "bond_A": 2.119, "bader_charge_e": -2.29}}}, "r²SCAN": {"a_A": 4.279}, "PBEsol": {"a_A": 4.275}, "LDA": {"a_A": 4.238}, "gap_eV": {"r²SCAN+rVV10": 1.92, "r²SCAN": 1.96, "PBEsol": 1.45, "LDA": 1.39, "HSE06": 2.6}, "last_filled_and_first_empty_levels'_shifts_from_the_wurtzite_phase_eV": {"HSE06": [-0.07, -0.55]}}, "zinc blende": {"search": "PET-MAD relaxed 51 starts, of which 51 kept this phase, and r²SCAN+rVV10 refined 2.", "r²SCAN+rVV10": {"a_A": 4.588, "volume_per_cation_site_A3": 24.14, "by_element": {"Al": {"coordination": 3.9, "bond_A": 1.91, "bader_charge_e": 2.48}, "Hf": {"coordination": 4.0, "bond_A": 2.041, "bader_charge_e": 2.28}, "Mg": {"coordination": 3.9, "bond_A": 2.077, "bader_charge_e": 1.69}, "N": {"coordination": 3.8, "bond_A": 1.972, "bader_charge_e": -2.23}}}, "r²SCAN": {"a_A": 4.596}, "PBEsol": {"a_A": 4.594}, "LDA": {"a_A": 4.555}, "gap_eV": {"r²SCAN+rVV10": 1.83, "r²SCAN": 1.87, "PBEsol": 1.48, "LDA": 1.46, "HSE06": 2.49}, "last_filled_and_first_empty_levels'_shifts_from_the_wurtzite_phase_eV": {"HSE06": [-0.23, -0.82]}}}, "r²SCAN+rVV10_structure_of_the_wurtzite_phase": {"cell_A": [[9.956, 0.0, 0.0], [0.0, 11.496, 0.0], [0.0, 0.0, 9.985]], "fractional_positions": {"Al": "0.9945 0.0079 0.0076; 0.1659 0.2419 0.0020; 0.9986 0.0112 0.5022; 0.1564 0.2509 0.5049; 0.0007 0.1732 0.7528; 0.1641 0.4064 0.7494; 0.9943 0.6654 0.2588; 0.9940 0.4937 0.5162; 0.9927 0.6599 0.7463; 0.3310 0.1733 0.2587; 0.5034 0.4079 0.2558; 0.5040 0.2484 0.5169; 0.5054 0.9255 0.2566; 0.4997 0.9371 0.7553; 0.8375 0.2439 0.9923; 0.6717 0.0020 0.5036; 0.8383 0.2447 0.5126; 0.6720 0.1688 0.7522; 0.8275 0.4104 0.7500; 0.6640 0.4919 0.9959; 0.8390 0.9176 0.2624; 0.6733 0.4934 0.5127; 0.8330 0.7463 0.5008; 0.6825 0.6554 0.7611", "Mg": "0.0069 0.1626 0.2486; 0.1640 0.4055 0.2463; 0.1613 0.9317 0.2454; 0.1712 0.9321 0.7493; 0.3334 0.0106 0.0100; 0.3341 0.0097 0.4843; 0.3289 0.1629 0.7349; 0.5019 0.4189 0.7449; 0.3310 0.4880 0.0047; 0.3220 0.6565 0.7578; 0.6777 0.9981 0.9992; 0.8370 0.7582 0.0032", "Hf": "0.9963 0.4951 0.9835; 0.1511 0.7618 0.9921; 0.1562 0.7568 0.5049; 0.4975 0.2510 0.9782; 0.5056 0.7557 0.9694; 0.3323 0.6684 0.2295; 0.3285 0.4865 0.4876; 0.5074 0.7544 0.5212; 0.6676 0.1604 0.2455; 0.8357 0.4129 0.2529; 0.6698 0.6670 0.2403; 0.8392 0.9180 0.7393", "N": "0.9795 0.9972 0.1932; 0.1773 0.2405 0.1879; 0.9944 0.1704 0.4539; 0.1441 0.4144 0.4530; 0.9962 0.0187 0.6904; 0.1499 0.2550 0.6914; 0.9984 0.1693 0.9454; 0.1621 0.4032 0.9415; 0.9939 0.5111 0.1902; 0.1490 0.7432 0.2035; 0.9864 0.6553 0.4505; 0.1467 0.9217 0.4540; 0.9942 0.4949 0.7094; 0.1485 0.7463 0.7080; 0.9918 0.6643 0.9329; 0.1550 0.9312 0.9621; 0.3524 0.0112 0.2258; 0.4968 0.2530 0.1950; 0.3335 0.1974 0.4502; 0.5213 0.4093 0.4493; 0.3475 0.9901 0.6852; 0.5166 0.2457 0.7036; 0.3228 0.1758 0.9415; 0.5069 0.4240 0.9499; 0.3467 0.4947 0.2267; 0.5055 0.7645 0.1903; 0.3366 0.6717 0.4465; 0.5245 0.9132 0.4454; 0.3174 0.4907 0.6882; 0.5188 0.7473 0.7286; 0.3262 0.6688 0.9777; 0.5037 0.9251 0.9404; 0.6732 0.9871 0.2092; 0.8330 0.2507 0.1840; 0.6718 0.1661 0.4527; 0.8336 0.4121 0.4591; 0.6643 0.0083 0.6939; 0.8327 0.2511 0.7009; 0.6800 0.1685 0.9452; 0.8207 0.4064 0.9450; 0.6603 0.4911 0.1924; 0.8417 0.7536 0.2143; 0.6721 0.6578 0.4490; 0.8344 0.9136 0.4611; 0.6814 0.5038 0.6970; 0.8329 0.7361 0.6906; 0.6774 0.6520 0.9558; 0.8486 0.9216 0.9366"}}, "run_times": ["one phase's search with PET-MAD, and its r²SCAN+rVV10 relaxations in our DFT code, 6 runs (96 atoms): 158 to 286 s each on 8 vCPUs (AMD EPYC).", "one route's r²SCAN+rVV10 relaxations and elastic bands in our DFT code, with starts and steps from PET-MAD (96 atoms): 1,191 s on 8 vCPUs (AMD EPYC).", "r²SCAN+rVV10 single points in our DFT code, with a search for lower electronic states and Bader charges (96 atoms): 493 s on 16 vCPUs (AMD EPYC).", "the phases, bands and saddle relaxed again in r²SCAN, in our DFT code, with steps from PET-MAD (96 atoms): 952 s on 8 vCPUs (AMD EPYC).", "r²SCAN single points in our DFT code, with a search for lower electronic states (96 atoms): 366 s on 16 vCPUs (AMD EPYC).", "the phases, bands and saddle relaxed again in PBEsol, in our DFT code, with steps from PET-MAD (96 atoms): 974 s on 8 vCPUs (AMD EPYC).", "PBEsol single points in our DFT code, with a search for lower electronic states (96 atoms): 89 s on 16 vCPUs (Intel Xeon).", "the phases, bands and saddle relaxed again in LDA, in our DFT code, with steps from PET-MAD (96 atoms): 811 s on 8 vCPUs (AMD EPYC).", "LDA single points in our DFT code, with a search for lower electronic states (96 atoms): 55 s on 16 vCPUs (AMD EPYC).", "HSE06 single points in our DFT code, with a search for lower electronic states (96 atoms): 40 s on one H200."]}